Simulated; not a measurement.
{"formula": "C6H16FeN2O6P2", "space_group": "P-1", "property": "electric field gradients and quadrupole couplings", "method": {"name": "r²SCAN+rVV10", "program": "dft", "known_error": "In our tests on 74 crystals, 83 quadrupole couplings of various elements lay typically 10% from the measured ones, and within 25% four times in five, though small ones can be far off."}, "notes": ["The gradients are for atoms at rest. Vzz is the tensor's principal value of largest size. A coupling is the size of eQVzz/h, for the isotope's tabulated quadrupole moment Q (Stone, IAEA, INDC(NDS)-0833, 2021). A site's number counts its element's sites in the structure's order.", "Our tests had no ²H, and no ¹⁴N in a molecule. Where water or a CH₃, NH₃ or NH₄ group turns, a measured coupling is an average, and can be far smaller.", "The remaining notes are on the crystal's structure and ground state.", "In a crystal of molecules, the gap in r²SCAN+rVV10 was typically 35 to 45% narrower than by G₀W₀ in our tests."], "caution": "Some of these results are doubtful; see the notes after them.", "structure": {"cell": {"a": 7.412, "b": 8.525, "c": 10.835, "alpha": 96.17, "beta": 104.46, "gamma": 110.45}, "sites": [["N", "2i", 0.1447, 0.3732, 0.0236], ["N", "2i", 0.265, 0.117, 0.9094], ["H", "2i", 0.0044, 0.6111, 0.4659], ["H", "2i", 0.0788, 0.9102, 0.4478], ["H", "2i", 0.116, 0.5761, 0.3453], ["H", "2i", 0.1186, 0.7512, 0.7026], ["H", "2i", 0.1662, 0.2097, 0.4314], ["H", "2i", 0.2193, 0.6745, 0.8844], ["H", "2i", 0.1771, 0.166, 0.1732], ["H", "2i", 0.3066, 0.8817, 0.4552], ["H", "2i", 0.3087, 0.7324, 0.174], ["H", "2i", 0.3733, 0.1786, 0.6294], ["H", "2i", 0.3858, 0.5116, 0.5999], ["H", "2i", 0.3654, 0.1919, 0.3218], ["H", "2i", 0.36, 0.9197, 0.1109], ["H", "2i", 0.4542, 0.7068, 0.8583], ["H", "2i", 0.3934, 0.9365, 0.7071], ["H", "2i", 0.542, 0.4627, 0.7303], ["Fe", "2i", 0.167, 0.2607, 0.9015], ["C", "2i", 0.031, 0.6468, 0.3764], ["C", "2i", 0.1479, 0.8401, 0.3976], ["C", "2i", 0.2031, 0.1306, 0.2682], ["C", "2i", 0.2903, 0.6528, 0.811], ["C", "2i", 0.3446, 0.8699, 0.1981], ["C", "2i", 0.3886, 0.4191, 0.6625], ["P", "2i", 0.1261, 0.8948, 0.2364], ["P", "2i", 0.2107, 0.4191, 0.7565], ["O", "2i", 0.0903, 0.186, 0.3382], ["O", "2i", 0.1219, 0.4431, 0.1161], ["O", "2i", 0.2432, 0.733, 0.7053], ["O", "2i", 0.3313, 0.2578, 0.5798], ["O", "2i", 0.3081, -0.0033, 0.919], ["O", "2i", 0.474, 0.0504, 0.6953]], "relaxed_in": "r²SCAN+rVV10", "starting_structure": "a measured one from the Crystallography Open Database"}, "values": {"sites": {"N1": {"Vzz_1e21_V_per_m2": 1.78, "asymmetry": 0.2, "Vzz_axis": "at 88° to its shortest bond (to O)", "isotope": "14N", "quadrupole_coupling_size_MHz": 0.882, "highest_NQR_line_MHz": 0.706}, "N2": {"Vzz_1e21_V_per_m2": 2.19, "asymmetry": 0.34, "Vzz_axis": "at 89° to its shortest bond (to O)", "isotope": "14N", "quadrupole_coupling_size_MHz": 1.08, "highest_NQR_line_MHz": 0.902}, "H1": {"Vzz_1e21_V_per_m2": 2.8, "asymmetry": 0.03, "isotope": "2H", "quadrupole_coupling_size_MHz": 0.194, "highest_NQR_line_MHz": 0.147}, "H2": {"Vzz_1e21_V_per_m2": 2.75, "asymmetry": 0.03, "isotope": "2H", "quadrupole_coupling_size_MHz": 0.19, "highest_NQR_line_MHz": 0.144}, "H3": {"Vzz_1e21_V_per_m2": 2.72, "asymmetry": 0.03, "isotope": "2H", "quadrupole_coupling_size_MHz": 0.188, "highest_NQR_line_MHz": 0.142}, "H4": {"Vzz_1e21_V_per_m2": 3.29, "asymmetry": 0.16, "isotope": "2H", "quadrupole_coupling_size_MHz": 0.228, "highest_NQR_line_MHz": 0.18}, "H5": {"Vzz_1e21_V_per_m2": 3.08, "asymmetry": 0.18, "isotope": "2H", "quadrupole_coupling_size_MHz": 0.213, "highest_NQR_line_MHz": 0.17}, "H6": {"Vzz_1e21_V_per_m2": 2.71, "asymmetry": 0.09, "isotope": "2H", "quadrupole_coupling_size_MHz": 0.187, "highest_NQR_line_MHz": 0.145}, "H7": {"Vzz_1e21_V_per_m2": 2.65, "asymmetry": 0.08, "isotope": "2H", "quadrupole_coupling_size_MHz": 0.183, "highest_NQR_line_MHz": 0.141}, "H8": {"Vzz_1e21_V_per_m2": 2.74, "asymmetry": 0.03, "isotope": "2H", "quadrupole_coupling_size_MHz": 0.189, "highest_NQR_line_MHz": 0.144}, "H9": {"Vzz_1e21_V_per_m2": 2.65, "asymmetry": 0.1, "isotope": "2H", "quadrupole_coupling_size_MHz": 0.183, "highest_NQR_line_MHz": 0.142}, "H10": {"Vzz_1e21_V_per_m2": 2.92, "asymmetry": 0.19, "isotope": "2H", "quadrupole_coupling_size_MHz": 0.202, "highest_NQR_line_MHz": 0.161}, "H11": {"Vzz_1e21_V_per_m2": 2.65, "asymmetry": 0.09, "isotope": "2H", "quadrupole_coupling_size_MHz": 0.183, "highest_NQR_line_MHz": 0.142}, "H12": {"Vzz_1e21_V_per_m2": 2.64, "asymmetry": 0.09, "isotope": "2H", "quadrupole_coupling_size_MHz": 0.183, "highest_NQR_line_MHz": 0.141}, "H13": {"Vzz_1e21_V_per_m2": 2.62, "asymmetry": 0.08, "isotope": "2H", "quadrupole_coupling_size_MHz": 0.181, "highest_NQR_line_MHz": 0.139}, "H14": {"Vzz_1e21_V_per_m2": 2.66, "asymmetry": 0.08, "isotope": "2H", "quadrupole_coupling_size_MHz": 0.184, "highest_NQR_line_MHz": 0.142}, "H15": {"Vzz_1e21_V_per_m2": 3.06, "asymmetry": 0.19, "isotope": "2H", "quadrupole_coupling_size_MHz": 0.212, "highest_NQR_line_MHz": 0.169}, "H16": {"Vzz_1e21_V_per_m2": 2.62, "asymmetry": 0.09, "isotope": "2H", "quadrupole_coupling_size_MHz": 0.181, "highest_NQR_line_MHz": 0.14}, "Fe": {"Vzz_1e21_V_per_m2": -3.26, "asymmetry": 0.6}, "C1": {"Vzz_1e21_V_per_m2": 0.72, "asymmetry": 0.93}, "C2": {"Vzz_1e21_V_per_m2": 0.83, "asymmetry": 0.92}, "C3": {"Vzz_1e21_V_per_m2": 3.59, "asymmetry": 0.34}, "C4": {"Vzz_1e21_V_per_m2": 3.89, "asymmetry": 0.34}, "C5": {"Vzz_1e21_V_per_m2": 3.89, "asymmetry": 0.35}, "C6": {"Vzz_1e21_V_per_m2": 3.58, "asymmetry": 0.32}, "P1": {"Vzz_1e21_V_per_m2": -6.43, "asymmetry": 0.07}, "P2": {"Vzz_1e21_V_per_m2": -7.25, "asymmetry": 0.05}, "O1": {"Vzz_1e21_V_per_m2": -16.3, "asymmetry": 0.97, "isotope": "17O", "quadrupole_coupling_size_MHz": 10.1, "highest_NQR_line_MHz": 2.68}, "O2": {"Vzz_1e21_V_per_m2": 11.9, "asymmetry": 0.27, "isotope": "17O", "quadrupole_coupling_size_MHz": 7.34, "highest_NQR_line_MHz": 2.17}, "O3": {"Vzz_1e21_V_per_m2": 15.8, "asymmetry": 0.98, "isotope": "17O", "quadrupole_coupling_size_MHz": 9.77, "highest_NQR_line_MHz": 2.59}, "O4": {"Vzz_1e21_V_per_m2": -16.2, "asymmetry": 0.98, "isotope": "17O", "quadrupole_coupling_size_MHz": 10.0, "highest_NQR_line_MHz": 2.66}, "O5": {"Vzz_1e21_V_per_m2": 11.4, "asymmetry": 0.34, "isotope": "17O", "quadrupole_coupling_size_MHz": 7.06, "highest_NQR_line_MHz": 2.07}, "O6": {"Vzz_1e21_V_per_m2": -15.8, "asymmetry": 0.99, "isotope": "17O", "quadrupole_coupling_size_MHz": 9.79, "highest_NQR_line_MHz": 2.59}}}, "ground_state": {"method": "r²SCAN+rVV10", "program": "dft", "energy_above_hull_meV_per_atom": 426, "magnetic_order": "none"}, "notes_on_the_results": {"notes": ["By Löwdin's projections, N1's p orbital along the axis of Vzz holds 1.20 electrons, and the two across it 1.19 each on average; N2's p orbital along the axis of Vzz holds 1.19 electrons, and the two across it 1.19 each on average. These counts move charge from anions to cations, so they compare only between sites with like neighbours, and to about 0.03 electron. In our tests an imbalance of under 0.2 electron followed the gradient poorly.", "Where the asymmetry is near 1, Vzz's sign and axis say little.", "The remaining notes are on the crystal's structure and ground state.", "Its volume ends 7% smaller than in the measured structure from which it began. The calculation leaves out thermal and zero-point expansion."]}, "run_times": {"this_property": ["r²SCAN+rVV10 single point with electric field gradients (66 atoms, 75 k-points): 51 s on 16 vCPUs (Intel Xeon).", "r²SCAN+rVV10 single point (66 atoms, 75 k-points): 79 s on 16 vCPUs (Intel Xeon).", "Together these used 35 vCPU-minutes."]}}